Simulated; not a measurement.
{"property": "binding of a point defect to a dislocation", "host": "InP", "host_structure": "zinc-blende", "dislocation": "perfect 60° dislocation", "burgers_vector": "1/2⟨110⟩, 4.18 Å long", "line": "⟨110⟩", "glide_plane": "{111}", "core": "P core", "form": "glide set, with a 5/7 ring and a single period (rings as seen along the line)", "defect": "Fe in place of In", "series": ["Substitutes for In, and its vacancy, at the perfect 60° dislocation (P core) in InP, by defect", "Fe in place of In at the dislocations of InP, by dislocation"], "definition": "The defect's energy in the perfect crystal less that at its best place found at the core, each over the same cell without it, so that a positive value means attraction. The defect is defined by the atoms added and removed, and may take any shape. The main value has the Fermi level 63% of the way up each method's own gap, which is about as near to the middle as the clean cores stay neutral in HSE06, and on each side the charge that HSE06 makes stable there, among those found. The cores' own bands keep their filling.", "cell": "A periodic cell of 576 atoms, 16.7 Å long along the line, has two straight dislocations of opposite sign. Each lies 20 Å from the nearest other, and the cell was strained to cancel its mean stress, except along the line. They were begun undissociated, and the cell is too small for widely split partials. The two cores are chemically unlike, and can carry opposite charges, which shifts each one's electrostatic potential. One dislocation takes the defect.", "method": "Plane-wave PAW DFT in our DFT code, at 0 K, with no vibrations or spin–orbit coupling. Every run has a cutoff of 330 eV (the middle of its fade, and below the program's default for many elements) and Gaussian smearing of 0.01 eV. r²SCAN relaxed the structures, at its own lattice. The values in HSE06 and a dielectric-dependent r²SCAN hybrid (10.3% exact exchange, which is 1/ε∞ in r²SCAN) are single points on those. Each supercell's energy follows our DFT code's search for lower electronic states, magnetic ones included. The reference is a perfect supercell of 576 atoms with the same length along the line. Forces are under 0.02 eV/Å, at the k-point (¼, ¼, ¼). Charged cells have Kumagai and Oba's correction, with r²SCAN's static permittivity (a mean of 12.7), and the two cells are aligned by the potential at the atoms farthest from the cores. A charge counts only where our own test finds its carriers bound to the defect, and not spread through the cell or along a core. A carrier that only a hybrid's own relaxation would trap is missed.", "search": "At the core the learned potential PET-OMat made 57 relaxations, from unlike sites and from random leaps. At each charge of the main search another learned potential relaxed 37 starts. DFT relaxed 24 structures: the lowest of those and some sites picked for their strain or bonding, and at other charges its own lowest. The perfect crystal was searched likewise, with 3 in DFT.", "known_errors": "This kind of calculation missed its small check against measurements. In Si, r²SCAN binds neutral O 44% and neutral B 90% more strongly than measured, and neutral Au 53% more weakly, though measurements average over sites. A weaker check of sites, mostly against images of nitride alloys, passed with 9 of 10: in eight cases in GaN, AlN and diamond (four from one experiment) r²SCAN puts the solute on the observed side of the core, as its size alone would, and in GaN it picks the dislocation that gathers more Al, but not the one that gathers more Mg. Binding energies in other hosts, and the charge levels, are unchecked. In 15 repeats, a cell with 1.8 times the atoms changed r²SCAN's binding by 0.025 eV (3%) on average, and by up to 0.08 eV (20%) for a charged dopant in GaAs. In 5, a longer line changed it by 0.016 eV (1%) on average. In 29 random cases, two searches from different seeds, one twice as wide and neither with exchanges of atoms, gave main values within 0.05 eV in 25. For a vacancy and an interstitial in SiC they differed by 0.6 and 0.7 eV (19 and 66%). In 6 cases the energy at some charge differed by over 0.1 eV, so the other charges and the levels are less sure. On 67 bindings in 14 semiconductors, r²SCAN in VASP differed by 0.024 eV (2%) on average, and at most by 0.18 eV (43%), for Cu in InP. That leaves out five in which VASP ended in another spin state, and those in which it gave no value. In 58 tests of r²SCAN, PBEsol and RPBE on small cells, these settings gave forces within 0.5% of those at 600 eV with the default cores.", "doubts": ["A charged defect's binding here includes the electrostatic potential of a charged line, which depends on the distance to the other core, and in a real crystal on its screening."], "charge": {"at_the_core": 1, "in_the_perfect_crystal": -1}, "binding_energy_eV": {"r²SCAN": 0.43, "HSE06": 0.44, "dielectric-dependent r²SCAN hybrid": 0.28}, "agreement": "All find attraction. They span 0.16 eV, or 42% of their mean size.", "by_charge": {"+3": {"r²SCAN at the core": "4 P at 2.32–2.51 Å, 4.0 μB, but not stable while the clean core is neutral, so the core itself may hold these carriers", "r²SCAN in the perfect crystal": "not calculated"}, "+2": {"r²SCAN at the core": "5 P at 2.30–2.44 Å, 3.0 μB, but not stable while the clean core is neutral, so the core itself may hold these carriers", "r²SCAN in the perfect crystal": "not calculated"}, "+1": {"r²SCAN at the core": "4 P at 2.31–2.33 Å, 4.0 μB", "r²SCAN in the perfect crystal": "leaves holes in a band"}, "0": {"r²SCAN at the core": "5 P at 2.35–2.67 Å, 5.0 μB", "r²SCAN in the perfect crystal": "4 P at 2.37–2.38 Å, 5.0 μB", "binding_eV": {"r²SCAN": 0.32, "HSE06": 0.36}}, "−1": {"r²SCAN at the core": "5 P at 2.33–2.69 Å, 4.0 μB", "r²SCAN in the perfect crystal": "4 P at 2.38–2.39 Å, 4.0 μB", "binding_eV": {"r²SCAN": 0.21, "HSE06": 0.15}}}, "charge_levels": {"about": "Transitions between the charges that count, in eV above the perfect crystal's valence edge, so with no shallow, hydrogen-like ones. HSE06 has only the charges that r²SCAN makes stable, or nearly so, in or near its gap, at the core or in the crystal. The core's are given only within the window in which the clean core stays neutral, as judged by the clean array's bands and by opening or forming a bond to trap two carriers, with like trials of one.", "r²SCAN": {"crystal's_gap": 1.03, "in_the_perfect_crystal": {"0/−1": 0.71}, "window": [0.53, 0.89], "at_the_core": {"+1/0": 0.71, "0/−1": 0.81}, "binding_eV_with_the_Fermi_level_at_the_window's_ends": [0.5, 0.21]}, "HSE06": {"crystal's_gap": 1.36, "in_the_perfect_crystal": {"0/−1": 0.62}, "window": [0.81, 1.2], "at_the_core": {"+1/−1": 1.0}, "binding_eV_with_the_Fermi_level_at_the_window's_ends": [0.53, 0.15]}}, "by_place": {"about": "r²SCAN's binding at each unlike place that it relaxed, with the charge 0 there and in the perfect crystal. It leaves out 1 where the defect didn't hold that charge or the other dislocation changed, which may be lower.", "columns": ["x from the core's middle (Å)", "y", "the clean site's volume (% over the crystal's)", "nearest atoms", "binding (eV)"], "rows": [[-1.6, 1.0, -2.5, "5 P at 2.35–2.67 Å", 0.32], [-1.6, -2.5, -4.9, "4 P at 2.30–2.38 Å", 0.32], [1.6, -2.6, -6.5, "4 P at 2.20–2.32 Å, with 3 μB, for 5 in the crystal", 0.26], [-8.4, 11.4, 0.0, "4 P at 2.37–2.38 Å", 0.01, "between the dislocations"], [3.1, 0.9, 0.7, "4 P at 2.30–2.47 Å, with 3 μB, for 5 in the crystal", 0.0], [1.6, -2.6, -6.5, "4 P at 2.31–2.35 Å", -0.06], [1.3, 4.3, 8.2, "4 P at 2.40–2.51 Å", -0.34]]}, "structures_in_r²SCAN": {"about": "Of the main states. Atoms are given in Å from the guest, with z along the line, and at the core y normal to {111}. The crystal's nearest neighbours are 2.56 Å apart. A Löwdin charge depends on its basis, and suits only a comparison of the two places.", "clean_core": {"period_ang": 4.18, "in_8.35_ang_of_line": {"rings_of_3_4_5_or_7_atoms": {"5": 2, "7": 6}, "atoms_without_their_four_usual_neighbours": {"P bonded to 2 In and 1 P": 2, "P bonded to 3 In and 1 P": 2}}, "shortest_and_longest_bonds_ang": {"In–P": [2.49, 2.72], "P–P": [2.21, 2.21]}, "least_and_greatest_bond_angle_deg": [83, 136]}, "at_the_core": {"ang_from_the_core's_middle": 3.1, "side": "the extra half-plane's (compressed)", "clean_site's_Voronoi_volume_percent_over_the_crystal's": -6.5, "clean_site's_neighbours": {"P": 4}, "electron's_potential_energy_at_the_clean_site_over_the_far_atoms'_eV": 0.39, "nearest_atoms": "4 P at 2.31–2.33 Å", "ang_off_its_site": 0.31, "host_atoms_that_moved_over_0.3_bonds": 1, "Lowdin_charge_e": 0.95, "moment_added_to_the_cell_muB": 4.0, "guest's_Hirshfeld_moment_muB": 3.22, "charge_correction_eV": 0.06, "atoms": ["Fe 0.00 0.00 0.00", "P -2.11 -0.79 0.49", "P 1.14 -0.77 1.87", "P -0.52 2.26 0.01", "P 1.08 -0.60 -1.98", "P -0.63 2.41 2.32", "In -3.22 0.14 -1.54", "P -2.50 2.59 -1.05", "In 3.39 0.31 1.72", "In -0.03 0.08 3.90", "In 1.25 -3.12 -2.04", "In -2.27 -3.27 0.30", "In 1.53 3.63 -0.83", "In 1.31 -3.25 2.11", "In -0.01 0.22 -4.11", "In 3.36 0.33 -2.40", "In -3.41 0.13 2.46", "P 2.89 2.82 1.27", "P -2.29 -0.77 -3.73", "P -1.09 -4.05 -1.81"]}, "in_the_perfect_crystal": {"nearest_atoms": "4 P at 2.38–2.39 Å", "ang_off_its_site": 0.0, "host_atoms_that_moved_over_0.3_bonds": 0, "Lowdin_charge_e": 0.98, "moment_added_to_the_cell_muB": 4.0, "guest's_Hirshfeld_moment_muB": 3.34, "charge_correction_eV": 0.05, "atoms": ["Fe 0.00 0.00 0.00", "P -2.25 -0.79 0.00", "P -0.01 2.38 0.00", "P 1.13 -0.80 -1.94", "P 1.13 -0.80 1.94", "In -2.38 -3.33 0.00", "In 2.35 3.36 0.00", "In 0.02 -0.02 -4.11", "In 0.02 -0.02 4.11", "In -3.57 -0.02 2.03", "In -1.18 3.37 2.04", "In -3.57 -0.02 -2.04", "In -1.17 3.37 -2.04", "In 3.55 -0.02 -2.08", "In 1.20 -3.34 -2.08", "In 1.20 -3.34 2.08", "In 3.55 -0.02 2.08"]}}, "run_times": ["r²SCAN relaxation of the host alone in the dipole's cell, with a search for lower electronic states, in our DFT code (576 atoms): 53 s on one H200.", "a search of a defect's sites and shapes, with the learned potential PET-OMat, 2 runs (576 atoms): 147 to 201 s each on 16 vCPUs (AMD EPYC).", "r²SCAN relaxation of the defect in the dipole's cell, with a search for lower electronic states, in our DFT code, 23 runs (576 atoms): 124 to 271 s each on one H100.", "r²SCAN relaxation of the defect in the dipole's cell, with a search for lower electronic states, in our DFT code (576 atoms): 4,001 s on 60 vCPUs (Intel Xeon).", "relaxations with a learned potential, and not DFT, 8 runs (576 atoms): 6 to 11 s each on one shared H100.", "r²SCAN relaxation of the host after the guest has left, in the dipole's cell, with a search for lower electronic states, in our DFT code, 7 runs (576 atoms): 53 to 78 s each on one H100.", "HSE06 single point of the defect in the dipole's cell, with a search for lower electronic states, in our DFT code, 5 runs (576 atoms): 338 to 827 s each on one H100.", "HSE06 single point of the host alone in the dipole's cell, with a search for lower electronic states, in our DFT code (576 atoms): 116 s on one H100.", "r²SCAN relaxation of carriers that the clean core traps, in the dipole's cell, with a search for lower electronic states, in our DFT code (576 atoms): 379 s on one H200.", "HSE06 single point of carriers that the clean core traps, in the dipole's cell, with a search for lower electronic states, in our DFT code (576 atoms): 240 s on one H200.", "r²SCAN relaxation of carriers that the clean core traps, in the dipole's cell, with a search for lower electronic states, in our DFT code, 7 runs (576 atoms): 55 to 415 s each on one H100.", "HSE06 single point of carriers that the clean core traps, in the dipole's cell, with a search for lower electronic states, in our DFT code, 2 runs (576 atoms): 127 to 142 s each on one H100.", "dielectric-dependent r²SCAN hybrid single point of the defect in the dipole's cell, with a search for lower electronic states, in our DFT code (576 atoms): 506 s on one H100.", "dielectric-dependent r²SCAN hybrid single point of the host alone in the dipole's cell, with a search for lower electronic states, in our DFT code (576 atoms): 153 s on one H100.", "r²SCAN relaxation of the host alone in the perfect supercell, with a search for lower electronic states, in our DFT code (576 atoms): 46 s on one H100.", "r²SCAN relaxation of the defect in the perfect supercell, with a search for lower electronic states, in our DFT code, 3 runs (576 atoms): 129 to 169 s each on one H100.", "HSE06 single point of the defect in the perfect supercell, with a search for lower electronic states, in our DFT code, 2 runs (576 atoms): 873 to 941 s each on one H100.", "HSE06 single point of the host alone in the perfect supercell, with a search for lower electronic states, in our DFT code (576 atoms): 111 s on one H200.", "dielectric-dependent r²SCAN hybrid single point of the defect in the perfect supercell, with a search for lower electronic states, in our DFT code (576 atoms): 758 s on one H100.", "dielectric-dependent r²SCAN hybrid single point of the host alone in the perfect supercell, with a search for lower electronic states, in our DFT code (576 atoms): 148 s on one H200."]}